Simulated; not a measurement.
{"subject": "Diffusion of Ti along the coherent interface of Cu(111) with two sheets of h-BN", "series": ["Solutes and the host's own atoms diffusing along the coherent interface of Cu(111) with two sheets of h-BN, in which the moving element changes", "Diffusion of Ti along interfaces of Cu (fcc), in which the liner or cap changes"], "method": "Plane-wave PAW r²SCAN+rVV10, at a cutoff of 510 eV, with no spin–orbit coupling, zero-point energy, tunnelling or entropy. The periodic cell has 132 sites and one defect, 8.7 Å from its images. Its size is fixed, as are the atoms at its second interface, 15.4 Å away through the Cu and 6.4 Å on the other side. The sheets were kept from sliding as a whole. The perfect crystal's cell has 108 sites, and meshes that are about as dense. A learned potential proposed the defect's forms and the hops between them, some of several atoms at once, from 4.5 Å into the Cu, where heights are negative, to 1.0 Å beyond the interface. The guest wasn't tried on the sites of the BN or inside that, where it may lie lower. An optimiser of ours then relaxed on r²SCAN+rVV10's forces the forms that might be lowest, and the forms and saddles of the lowest routes, aiming at 0.03 eV/Å, on 6 k-points and with a Gaussian smearing of 0.25 eV. Hops in which atoms pass from site to site in a ring round the cell were left out. Each relaxed hop was traced from end to end, in steps that move no atom by more than about 1 Å, so a short one may have no points but its ends and its top. No frequencies were calculated. Each energy is a single point on 37 k-points, with a search for lower electronic states, extrapolated from a smearing of 0.15 eV. There the program solves a few k-points and interpolates to the rest, and the search's trials take a coarser mesh. The other methods are such single points on r²SCAN+rVV10's deciding structures, on 37 k-points, scaled to their own volume of Cu: rev-vdW-DF2 (480 eV, lengths × 1.0138) and RPBE+D4 (480 eV, lengths × 0.998). Lengths, charges and moments are r²SCAN+rVV10's. A route is a chain of hops that carries Ti on without end, at least partly along the named direction, and its migration barrier is its highest point over that defect's lowest form. A guest and its vacancy or extra atom travel together, within about half the cell's width, so routes on which they part are left out. Each activation energy counts from the lowest state in its own cell, so where the interface binds the mover it can have a higher one than the crystal and still carry more. An activation energy adds the cost of forming that defect from the lowest state of Ti in the same cell, with the host's atoms taken from or given to the perfect crystal.", "known_errors": "In random cases without a gap, a second search, twice as hard and on another potential, changed the easiest direction's value by 0.03 eV on average (2% of the mean value), and by over 0.1 eV in 4 of 32, and the other direction's by 0.02 eV on average (1% of the mean value), and by over 0.1 eV in 3 of 32. In tests, mostly of metals' grain boundaries, a new search in a cell of about twice the area changed the easiest direction's value by 0.15 eV on average (8% of the mean value), and by over 0.1 eV in 7 of 12, and the other direction's by 0.13 eV on average (6% of the mean value), and by over 0.1 eV in 3 of 11. One ordered boundary or interface at 0 K isn't a real one, which is more disordered and has many routes.", "lab_check": "This sort missed its lab check, of activation energies along wires' interfaces. Differences between liners or caps were off by 0.39 eV, or 128% of their measured size. Real liners and caps are often amorphous, and ours are crystals.", "clean_interface": {"method": "r²SCAN+rVV10", "surface_cells_of_wire_and_partner": [1, 1], "angle_between_their_shortest_lattice_vectors_deg": 0.0, "wire_strain_percent": 0, "partner_principal_strains_percent": [0.7, 0.7], "wire_thickness_A": 15.4, "partner_thickness_A": 6.4, "wire_atoms_in_a_full_layer": 12, "wire_atoms_added_at_the_interface": 0, "wires_outer_layers": [{"atoms": 12, "spacing_from_the_partners_first_layer_A": 3.12}], "pairs_across_the_interface": {"Cu-B": {"shortest_A": 3.44}, "Cu-N": {"shortest_A": 3.13}}, "work_of_separation_J_m2": 0.53, "work_of_parting_one_layer_within_the_wire_J_m2": 3.28, "found_by": "learned potentials' searches over translations and the number of the wire's atoms, with the lowest forms relaxed in r²SCAN+rVV10. The orientation and termination were chosen, and the interface was kept sharp."}, "in_the_perfect_crystal": [{"defect": "Ti on a site", "searched": {"PET-MAD": {"starts": 5, "forms": 1}, "r²SCAN+rVV10": {"forms": 1}}, "forms": [{"form": "A", "Ti": {"neighbours_A": {"Cu": [2.56, 2.56, 2.56, 2.56, 2.56, 2.56, 2.56, 2.56, 2.56, 2.56, 2.56, 2.56]}, "next_atom_beyond_those_A": 3.55, "Voronoi_volume_A3": 11.9, "from_the_nearest_Cu_site_A": 0.0, "Bader_charge_e": 1.39, "moment_muB": 0.0}, "over_the_lowest_form_eV": {"r²SCAN+rVV10": 0.0}}], "lowest_form_over_the_lowest_state_of_Ti_here_eV": {"r²SCAN+rVV10": 0.0, "rev-vdW-DF2": 0.0, "RPBE+D4": 0.0}}, {"defect": "Ti in place of Cu, with one Cu vacancy", "searched": {"PET-MAD": {"starts": 20, "forms": 7, "paths": 18}, "r²SCAN+rVV10": {"forms": 7, "paths": 2, "further_tops_looked_at": 2}}, "forms": [{"form": "A", "Ti": {"neighbours_A": {"Cu": [2.55, 2.56, 2.56, 2.56, 2.56, 2.56, 2.56, 2.56, 2.56, 2.57, 2.57, 2.57]}, "next_atom_beyond_those_A": 3.54, "Voronoi_volume_A3": 11.9, "from_the_nearest_Cu_site_A": 0.02, "Bader_charge_e": 1.39, "moment_muB": 0.0}, "emptiest_Cu_site_before_it_was_emptied": {"neighbours_A": {"Cu": [2.52, 2.52, 2.52, 2.52, 2.52, 2.52, 2.52, 2.52, 2.52, 2.52, 2.52, 2.52]}, "next_atom_beyond_those_A": 3.56, "Voronoi_volume_A3": 11.3}, "nearest_atom_to_that_site_now_A": 2.45, "Ti_to_that_A": 4.34, "over_the_lowest_form_eV": {"r²SCAN+rVV10": 0.0}}, {"form": "B", "Ti": {"neighbours_A": {"Cu": [2.51, 2.51, 2.51, 2.51, 2.55, 2.55, 2.62, 2.62, 2.62, 2.62, 2.67]}, "next_atom_beyond_those_A": 3.37, "Voronoi_volume_A3": 13.1, "from_the_nearest_Cu_site_A": 0.17, "Bader_charge_e": 1.4, "moment_muB": -0.0}, "emptiest_Cu_site_before_it_was_emptied": {"neighbours_A": {"Cu": [2.52, 2.52, 2.52, 2.52, 2.52, 2.52, 2.52, 2.52, 2.52, 2.52, 2.52, 2.52]}, "next_atom_beyond_those_A": 3.56, "Voronoi_volume_A3": 11.3}, "nearest_atom_to_that_site_now_A": 2.34, "Ti_to_that_A": 2.34, "over_the_lowest_form_eV": {"r²SCAN+rVV10": 0.01}}, {"form": "C", "Ti": {"neighbours_A": {"Cu": [2.56, 2.56, 2.56, 2.56, 2.56, 2.56, 2.56, 2.56, 2.57, 2.57, 2.57, 2.57]}, "next_atom_beyond_those_A": 3.55, "Voronoi_volume_A3": 11.9, "from_the_nearest_Cu_site_A": 0.01, "Bader_charge_e": 1.39, "moment_muB": 0.0}, "emptiest_Cu_site_before_it_was_emptied": {"neighbours_A": {"Cu": [2.52, 2.52, 2.52, 2.52, 2.52, 2.52, 2.52, 2.52, 2.52, 2.52, 2.52, 2.52]}, "next_atom_beyond_those_A": 3.56, "Voronoi_volume_A3": 11.3}, "nearest_atom_to_that_site_now_A": 2.47, "Ti_to_that_A": 6.65, "over_the_lowest_form_eV": {"r²SCAN+rVV10": 0.01}}, {"form": "D", "Ti": {"neighbours_A": {"Cu": [2.55, 2.55, 2.55, 2.55, 2.56, 2.56, 2.56, 2.56, 2.56, 2.56, 2.56, 2.56]}, "next_atom_beyond_those_A": 3.55, "Voronoi_volume_A3": 11.8, "from_the_nearest_Cu_site_A": 0.0, "Bader_charge_e": 1.39, "moment_muB": -0.0}, "emptiest_Cu_site_before_it_was_emptied": {"neighbours_A": {"Cu": [2.52, 2.52, 2.52, 2.52, 2.52, 2.52, 2.52, 2.52, 2.52, 2.52, 2.52, 2.52]}, "next_atom_beyond_those_A": 3.56, "Voronoi_volume_A3": 11.3}, "nearest_atom_to_that_site_now_A": 2.47, "Ti_to_that_A": 3.56, "over_the_lowest_form_eV": {"r²SCAN+rVV10": 0.08}}], "lowest_form_over_the_lowest_state_of_Ti_here_eV": {"r²SCAN+rVV10": 1.22, "rev-vdW-DF2": 1.09, "RPBE+D4": 1.64}, "main_hops": [{"hop": 1, "between_forms": ["B", "B"], "atoms_that_move_A": [["Ti", 2.17]], "Ti_at_the_top": {"neighbours_A": {"Cu": [2.39, 2.4, 2.4, 2.4, 2.74, 2.74, 2.74, 2.74]}, "next_atom_beyond_those_A": 3.26, "Voronoi_volume_A3": 14.7, "Bader_charge_e": 1.41, "moment_muB": 0.0}, "top_over_its_two_ends_eV": {"r²SCAN+rVV10": [0.57, 0.57]}, "top_over_the_lowest_form_eV": {"r²SCAN+rVV10": 0.58}}, {"hop": 2, "between_forms": ["A", "B"], "atoms_that_move_A": [["Cu", 2.43]], "Cu_at_the_top": {"neighbours_A": {"Cu": [2.32, 2.32, 2.32, 2.33]}, "next_atom_beyond_those_A": 2.67, "Voronoi_volume_A3": 14.2, "Bader_charge_e": 0.05, "moment_muB": 0.0}, "top_over_its_two_ends_eV": {"r²SCAN+rVV10": [0.75, 0.75]}, "top_over_the_lowest_form_eV": {"r²SCAN+rVV10": 0.75}}], "lowest_route_in_any_direction": {"hops_in_a_repeat": 9, "repeat_A": 2.52, "highest_hop": 2, "migration_barrier_eV": {"r²SCAN+rVV10": 0.75, "rev-vdW-DF2": 0.68, "RPBE+D4": 0.76}}}, {"defect": "Ti as an interstitial, or on a site beside an interstitial Cu atom", "not_calculated": "The learned potential put this defect's forms, and any routes that it found, over 1 eV above another's."}], "at_the_interface": [{"defect": "Ti on a site", "searched": {"PET-MAD": {"starts": 10, "forms": 2}, "r²SCAN+rVV10": {"forms": 2}}, "forms": [{"form": "A", "Ti": {"height_A": -3.45, "neighbours_A": {"Cu": [2.52, 2.52, 2.52, 2.55, 2.55, 2.55, 2.55, 2.55, 2.55, 2.62, 2.63, 2.63]}, "next_atom_beyond_those_A": 3.47, "Voronoi_volume_A3": 11.9, "from_the_nearest_Cu_site_A": 0.14, "Bader_charge_e": 1.4, "moment_muB": 0.0}, "over_the_lowest_form_eV": {"r²SCAN+rVV10": 0.0}}, {"form": "B", "Ti": {"height_A": -1.15, "neighbours_A": {"N": [2.42], "Cu": [2.58, 2.58, 2.58, 2.58, 2.58, 2.58, 2.8, 2.8, 2.8], "B": [3.01, 3.01, 3.02]}, "next_atom_beyond_those_A": 3.72, "Voronoi_volume_A3": 14.1, "from_the_nearest_Cu_site_A": 0.41, "Bader_charge_e": 1.37, "moment_muB": 0.0}, "over_the_lowest_form_eV": {"r²SCAN+rVV10": 0.1}}], "lowest_form_over_the_lowest_state_of_Ti_here_eV": {"r²SCAN+rVV10": 0.0, "rev-vdW-DF2": 0.0, "RPBE+D4": 0.0}}, {"defect": "Ti in place of Cu, with one Cu vacancy", "searched": {"PET-MAD": {"starts": 58, "forms": 26, "paths": 84}, "r²SCAN+rVV10": {"forms": 12, "paths": 8, "further_tops_looked_at": 3}}, "forms": [{"form": "A", "Ti": {"height_A": -3.45, "neighbours_A": {"Cu": [2.49, 2.52, 2.54, 2.54, 2.54, 2.56, 2.56, 2.56, 2.56, 2.62, 2.63, 2.63]}, "next_atom_beyond_those_A": 3.44, "Voronoi_volume_A3": 11.9, "from_the_nearest_Cu_site_A": 0.15, "Bader_charge_e": 1.4, "moment_muB": 0.0}, "emptiest_Cu_site_before_it_was_emptied": {"height_A": -1.56, "neighbours_A": {"Cu": [2.5, 2.5, 2.5, 2.52, 2.52, 2.52, 2.52, 2.52, 2.52]}, "next_atom_beyond_those_A": 3.13, "Voronoi_volume_A3": 13.8}, "nearest_atom_to_that_site_now_A": 2.39, "Ti_to_that_A": 4.27, "over_the_lowest_form_eV": {"r²SCAN+rVV10": 0.0}}, {"form": "B", "Ti": {"height_A": -3.45, "neighbours_A": {"Cu": [2.5, 2.52, 2.54, 2.54, 2.54, 2.56, 2.56, 2.56, 2.56, 2.62, 2.63, 2.63]}, "next_atom_beyond_those_A": 3.45, "Voronoi_volume_A3": 11.9, "from_the_nearest_Cu_site_A": 0.14, "Bader_charge_e": 1.4, "moment_muB": 0.0}, "emptiest_Cu_site_before_it_was_emptied": {"height_A": -1.56, "neighbours_A": {"Cu": [2.5, 2.5, 2.5, 2.52, 2.52, 2.52, 2.52, 2.52, 2.52]}, "next_atom_beyond_those_A": 3.13, "Voronoi_volume_A3": 13.8}, "nearest_atom_to_that_site_now_A": 2.39, "Ti_to_that_A": 4.27, "over_the_lowest_form_eV": {"r²SCAN+rVV10": 0.0}}, {"form": "C", "Ti": {"height_A": -3.47, "neighbours_A": {"Cu": [2.52, 2.52, 2.53, 2.55, 2.55, 2.55, 2.55, 2.55, 2.55, 2.6, 2.61, 2.61]}, "next_atom_beyond_those_A": 3.47, "Voronoi_volume_A3": 11.8, "from_the_nearest_Cu_site_A": 0.12, "Bader_charge_e": 1.39, "moment_muB": 0.0}, "emptiest_Cu_site_before_it_was_emptied": {"height_A": -1.56, "neighbours_A": {"Cu": [2.5, 2.5, 2.5, 2.52, 2.52, 2.52, 2.52, 2.52, 2.52]}, "next_atom_beyond_those_A": 3.13, "Voronoi_volume_A3": 13.8}, "nearest_atom_to_that_site_now_A": 2.4, "Ti_to_that_A": 3.49, "over_the_lowest_form_eV": {"r²SCAN+rVV10": 0.03}}, {"form": "D", "Ti": {"height_A": -3.47, "neighbours_A": {"Cu": [2.52, 2.52, 2.53, 2.55, 2.55, 2.55, 2.55, 2.55, 2.55, 2.6, 2.62, 2.62]}, "next_atom_beyond_those_A": 3.47, "Voronoi_volume_A3": 11.8, "from_the_nearest_Cu_site_A": 0.12, "Bader_charge_e": 1.39, "moment_muB": 0.0}, "emptiest_Cu_site_before_it_was_emptied": {"height_A": -1.56, "neighbours_A": {"Cu": [2.5, 2.5, 2.5, 2.52, 2.52, 2.52, 2.52, 2.52, 2.52]}, "next_atom_beyond_those_A": 3.13, "Voronoi_volume_A3": 13.8}, "nearest_atom_to_that_site_now_A": 2.4, "Ti_to_that_A": 3.48, "over_the_lowest_form_eV": {"r²SCAN+rVV10": 0.03}}, {"form": "E", "Ti": {"height_A": -3.44, "neighbours_A": {"Cu": [2.49, 2.49, 2.5, 2.5, 2.57, 2.59, 2.62, 2.64, 2.65, 2.71, 2.72]}, "next_atom_beyond_those_A": 3.15, "Voronoi_volume_A3": 13.3, "from_the_nearest_Cu_site_A": 0.28, "Bader_charge_e": 1.41, "moment_muB": 0.0}, "emptiest_Cu_site_before_it_was_emptied": {"height_A": -3.59, "neighbours_A": {"Cu": [2.5, 2.5, 2.5, 2.51, 2.51, 2.51, 2.52, 2.52, 2.52, 2.52, 2.52, 2.52]}, "next_atom_beyond_those_A": 3.55, "Voronoi_volume_A3": 11.2}, "nearest_atom_to_that_site_now_A": 2.29, "Ti_to_that_A": 2.29, "over_the_lowest_form_eV": {"r²SCAN+rVV10": 0.06}}, {"form": "F", "Ti": {"height_A": -3.44, "neighbours_A": {"Cu": [2.49, 2.5, 2.5, 2.5, 2.57, 2.59, 2.62, 2.64, 2.65, 2.71, 2.71]}, "next_atom_beyond_those_A": 3.16, "Voronoi_volume_A3": 13.3, "from_the_nearest_Cu_site_A": 0.27, "Bader_charge_e": 1.41, "moment_muB": 0.0}, "emptiest_Cu_site_before_it_was_emptied": {"height_A": -3.59, "neighbours_A": {"Cu": [2.5, 2.5, 2.5, 2.51, 2.51, 2.51, 2.52, 2.52, 2.52, 2.52, 2.52, 2.52]}, "next_atom_beyond_those_A": 3.55, "Voronoi_volume_A3": 11.2}, "nearest_atom_to_that_site_now_A": 2.3, "Ti_to_that_A": 2.3, "over_the_lowest_form_eV": {"r²SCAN+rVV10": 0.06}}, {"form": "G", "Ti": {"height_A": -3.47, "neighbours_A": {"Cu": [2.52, 2.52, 2.52, 2.55, 2.55, 2.56, 2.57, 2.57, 2.57, 2.61, 2.62, 2.62]}, "next_atom_beyond_those_A": 3.46, "Voronoi_volume_A3": 11.9, "from_the_nearest_Cu_site_A": 0.12, "Bader_charge_e": 1.4, "moment_muB": 0.0}, "emptiest_Cu_site_before_it_was_emptied": {"height_A": -3.59, "neighbours_A": {"Cu": [2.5, 2.5, 2.5, 2.51, 2.51, 2.51, 2.52, 2.52, 2.52, 2.52, 2.52, 2.52]}, "next_atom_beyond_those_A": 3.55, "Voronoi_volume_A3": 11.2}, "nearest_atom_to_that_site_now_A": 2.45, "Ti_to_that_A": 4.36, "over_the_lowest_form_eV": {"r²SCAN+rVV10": 0.12}}], "lowest_form_over_the_lowest_state_of_Ti_here_eV": {"r²SCAN+rVV10": 0.92, "rev-vdW-DF2": 0.8, "RPBE+D4": 1.14}, "main_hops": [{"hop": 1, "between_forms": ["E", "F"], "atoms_that_move_A": [["Ti", 2.06]], "Ti_at_the_top": {"height_A": -3.22, "neighbours_A": {"Cu": [2.35, 2.43, 2.46, 2.59, 2.65, 2.65, 2.91, 2.92, 2.95, 2.96]}, "next_atom_beyond_those_A": 3.2, "Voronoi_volume_A3": 15.0, "Bader_charge_e": 1.43, "moment_muB": 0.0}, "top_over_its_two_ends_eV": {"r²SCAN+rVV10": [0.29, 0.29]}, "top_over_the_lowest_form_eV": {"r²SCAN+rVV10": 0.35}}, {"hop": 2, "between_forms": ["one that isn't listed", "C"], "atoms_that_move_A": [["Cu", 2.25]], "Cu_at_the_top": {"height_A": -2.57, "neighbours_A": {"Cu": [2.34, 2.34, 2.37, 2.37, 2.63, 2.73, 2.8], "Ti": [2.65]}, "next_atom_beyond_those_A": 3.14, "Voronoi_volume_A3": 14.9, "Bader_charge_e": -0.05, "moment_muB": 0.0}, "top_over_the_lowest_form_eV": {"r²SCAN+rVV10": 0.5}}, {"hop": 3, "between_forms": ["C", "F"], "atoms_that_move_A": [["Cu", 2.26]], "Cu_at_the_top": {"height_A": -2.57, "neighbours_A": {"Cu": [2.34, 2.34, 2.37, 2.37, 2.62, 2.73, 2.81], "Ti": [2.65]}, "next_atom_beyond_those_A": 3.14, "Voronoi_volume_A3": 14.9, "Bader_charge_e": -0.05, "moment_muB": 0.0}, "top_over_its_two_ends_eV": {"r²SCAN+rVV10": [0.47, 0.44]}, "top_over_the_lowest_form_eV": {"r²SCAN+rVV10": 0.5}}, {"hop": 4, "between_forms": ["G", "B"], "atoms_that_move_A": [["Cu", 2.38]], "Cu_at_the_top": {"height_A": -2.52, "neighbours_A": {"Cu": [2.34, 2.34, 2.34, 2.35, 2.66, 2.67, 2.72, 2.73]}, "next_atom_beyond_those_A": 3.21, "Voronoi_volume_A3": 14.9, "Bader_charge_e": 0.04, "moment_muB": 0.0}, "top_over_its_two_ends_eV": {"r²SCAN+rVV10": [0.47, 0.59]}, "top_over_the_lowest_form_eV": {"r²SCAN+rVV10": 0.59}}, {"hop": 5, "between_forms": ["G", "A"], "atoms_that_move_A": [["Cu", 2.38]], "Cu_at_the_top": {"height_A": -2.52, "neighbours_A": {"Cu": [2.34, 2.34, 2.34, 2.35, 2.66, 2.67, 2.72, 2.73]}, "next_atom_beyond_those_A": 3.21, "Voronoi_volume_A3": 14.9, "Bader_charge_e": 0.04, "moment_muB": 0.0}, "top_over_its_two_ends_eV": {"r²SCAN+rVV10": [0.48, 0.6]}, "top_over_the_lowest_form_eV": {"r²SCAN+rVV10": 0.6}}], "lowest_route_along_[-101]": {"hops_in_a_repeat": 8, "repeat_A": {"[-101]": 2.52, "[1-21]": 0.0}, "highest_hop": 5, "migration_barrier_eV": {"r²SCAN+rVV10": 0.6, "rev-vdW-DF2": 0.53, "RPBE+D4": 0.67}}, "lowest_route_along_[1-21]": {"hops_in_a_repeat": 8, "repeat_A": {"[-101]": 1.26, "[1-21]": 2.18}, "highest_hop": 5, "migration_barrier_eV": {"r²SCAN+rVV10": 0.6, "rev-vdW-DF2": 0.53, "RPBE+D4": 0.67}}}, {"defect": "Ti as an interstitial, or on a site beside an interstitial Cu atom", "searched": {"PET-MAD": {"starts": 106, "forms": 17, "paths": 263}, "r²SCAN+rVV10": {"forms": 5, "paths": 1, "further_tops_looked_at": 1}}, "forms": [{"form": "A", "Ti": {"height_A": -3.49, "neighbours_A": {"Cu": [2.52, 2.52, 2.53, 2.54, 2.54, 2.55, 2.56, 2.56, 2.57, 2.63, 2.64, 2.64]}, "next_atom_beyond_those_A": 3.25, "Voronoi_volume_A3": 11.9, "from_the_nearest_Cu_site_A": 0.1, "Bader_charge_e": 1.4, "moment_muB": 0.0}, "Cu_atom_farthest_off_a_site": {"height_A": -0.01, "neighbours_A": {"N": [2.19, 2.33, 2.56], "B": [2.2, 2.4, 2.52], "Cu": [2.27, 2.28, 2.41]}, "next_atom_beyond_those_A": 2.99, "Voronoi_volume_A3": 12.9, "from_the_nearest_Cu_site_A": 2.02}, "Ti_to_that_A": 5.17, "host_atoms_well_off_their_sites": 1, "over_the_lowest_form_eV": {"r²SCAN+rVV10": 0.0}}, {"form": "B", "Ti": {"height_A": -0.01, "neighbours_A": {"N": [2.33, 2.33, 2.33], "Cu": [2.39, 2.39, 2.39], "B": [2.4, 2.4, 2.41]}, "next_atom_beyond_those_A": 3.24, "Voronoi_volume_A3": 13.5, "from_the_nearest_Cu_site_A": 2.12, "Bader_charge_e": 1.29, "moment_muB": 1.3}, "over_the_lowest_form_eV": {"r²SCAN+rVV10": 0.06}}], "lowest_form_over_the_lowest_state_of_Ti_here_eV": {"r²SCAN+rVV10": 1.23, "rev-vdW-DF2": 1.12, "RPBE+D4": 1.35}, "main_hops": [{"hop": 1, "between_forms": ["B", "B"], "atoms_that_move_A": [["Ti", 2.52]], "Ti_at_the_top": {"height_A": -0.0, "neighbours_A": {"B": [2.22], "N": [2.26, 2.29], "Cu": [2.33, 2.35]}, "next_atom_beyond_those_A": 2.6, "Voronoi_volume_A3": 14.2, "Bader_charge_e": 1.27, "moment_muB": 1.19}, "top_over_its_two_ends_eV": {"r²SCAN+rVV10": [0.5, 0.5]}, "top_over_the_lowest_form_eV": {"r²SCAN+rVV10": 0.56}}], "lowest_route_along_[-101]": {"hops_in_a_repeat": 1, "repeat_A": {"[-101]": 1.26, "[1-21]": 2.18}, "highest_hop": 1, "migration_barrier_eV": {"r²SCAN+rVV10": 0.56, "rev-vdW-DF2": 0.76, "RPBE+D4": 0.43}}, "lowest_route_along_[1-21]": {"hops_in_a_repeat": 1, "repeat_A": {"[-101]": 1.26, "[1-21]": 2.18}, "highest_hop": 1, "migration_barrier_eV": {"r²SCAN+rVV10": 0.56, "rev-vdW-DF2": 0.76, "RPBE+D4": 0.43}}}], "result": {"in the perfect crystal": {"carried_in_r²SCAN+rVV10_by": "Ti in place of Cu, with one Cu vacancy", "activation_energy_eV": {"r²SCAN+rVV10": 1.98, "rev-vdW-DF2": 1.77, "RPBE+D4": 2.4}}, "along [-101]": {"carried_in_r²SCAN+rVV10_by": "Ti in place of Cu, with one Cu vacancy", "activation_energy_eV": {"r²SCAN+rVV10": 1.51, "rev-vdW-DF2": 1.32, "RPBE+D4": 1.78}}, "along [1-21]": {"carried_in_r²SCAN+rVV10_by": "Ti in place of Cu, with one Cu vacancy", "activation_energy_eV": {"r²SCAN+rVV10": 1.51, "rev-vdW-DF2": 1.32, "RPBE+D4": 1.78}}, "segregation_energy_eV_negative_if_bound": {"r²SCAN+rVV10": -0.04, "rev-vdW-DF2": -0.04, "RPBE+D4": -0.19}, "easiest_top_over_the_lowest_state_in_the_perfect_crystal_eV": {"r²SCAN+rVV10": 1.47, "rev-vdW-DF2": 1.28, "RPBE+D4": 1.59}, "easiest_direction_less_the_perfect_crystal_eV": {"r²SCAN+rVV10": -0.46, "rev-vdW-DF2": -0.44, "RPBE+D4": -0.62}, "agreement": "The methods agree on the sign. In r²SCAN+rVV10, rev-vdW-DF2 and RPBE+D4 the activation energy is lower along the interface. They span 0.18 eV, or 29% of the largest.", "with_the_segregation_energy_counted": {"about": "That difference plus the segregation energy is the change in the activation energy of the flux of Ti, while it's dilute and in equilibrium with the perfect crystal. A strongly bound one soon fills its sites, and then gains less.", "easiest_direction_less_the_perfect_crystal_eV": {"r²SCAN+rVV10": -0.51, "rev-vdW-DF2": -0.49, "RPBE+D4": -0.81}, "agreement": "The methods agree on the sign. In r²SCAN+rVV10, rev-vdW-DF2 and RPBE+D4 that flux has a lower activation energy along the interface. They span 0.32 eV, or 40% of the largest."}, "log10_rates": {"about": "The common logarithm of (kT/h) exp(−E/kT), per second, with that activation energy as E. The prefactor is assumed, and entropies and correlation are left out, so it may be off by a few powers of ten.", "at_100_C": {"easiest direction": {"r²SCAN+rVV10": -7.5, "rev-vdW-DF2": -4.9, "RPBE+D4": -11.2, "spread": 6.3}, "perfect crystal": {"r²SCAN+rVV10": -13.9, "rev-vdW-DF2": -11.0, "RPBE+D4": -19.5, "spread": 8.5}}, "at_400_C": {"easiest direction": {"r²SCAN+rVV10": 1.8, "rev-vdW-DF2": 3.3, "RPBE+D4": -0.2, "spread": 3.5}, "perfect crystal": {"r²SCAN+rVV10": -1.7, "rev-vdW-DF2": -0.1, "RPBE+D4": -4.8, "spread": 4.7}}}}, "structures": {"of": "Ti in place of Cu, with one Cu vacancy, at the interface, relaxed in r²SCAN+rVV10", "cell_A": [[7.5523, 4.3603, 0.0], [-7.5523, 4.3603, 0.0], [-1.2587, 0.7267, 21.7757]], "interface_at_z_A": 10.89, "symbols": "B N B N B N B N B N B N B N B N B N B N B N B N Cu Cu Cu Cu Cu Cu Cu Cu Cu Cu Cu Cu B N B N B N B N B N B N B N B N B N B N B N B N Cu Cu Cu Cu Cu Cu Cu Cu Cu Cu Cu Cu Cu Cu Cu Cu Cu Cu Cu Cu Cu Cu Cu Cu Cu Cu Cu Cu Cu Cu Cu Cu Cu Cu Cu Cu Cu Cu Cu Cu Cu Cu Cu Cu Cu Cu Cu Cu Cu Cu Cu Cu Cu Cu Cu Cu Cu Cu Cu Cu Cu Cu Cu Cu Cu Cu Cu Cu Cu Cu Ti", "lowest_form_A": [[-5.01, 4.34, 15.72], [-2.49, 2.89, 15.72], [-6.27, 6.52, 15.72], [-3.75, 5.07, 15.72], [-1.23, 2.16, 15.72], [1.28, 0.71, 15.72], [-2.49, 4.34, 15.72], [0.03, 2.89, 15.72], [-3.75, 6.52, 15.72], [-1.23, 5.07, 15.72], [0.03, 4.34, 15.72], [2.54, 2.89, 15.72], [-1.23, 6.52, 15.72], [1.28, 5.07, 15.72], [-2.49, 8.7, 15.72], [0.03, 7.25, 15.72], [2.54, 4.34, 15.72], [5.06, 2.89, 15.72], [1.28, 6.52, 15.72], [3.8, 5.07, 15.72], [0.03, 8.7, 15.72], [2.54, 7.25, 15.72], [3.8, 6.52, 15.72], [6.32, 5.07, 15.72], [-2.49, 2.89, 18.84], [-3.75, 5.07, 18.84], [1.28, 0.71, 18.84], [0.03, 2.89, 18.84], [-1.23, 5.07, 18.84], [2.54, 2.89, 18.84], [1.28, 5.07, 18.84], [0.03, 7.25, 18.84], [5.06, 2.89, 18.84], [3.8, 5.07, 18.84], [2.54, 7.25, 18.84], [6.32, 5.07, 18.84], [-2.48, 2.89, 12.42], [-5.0, 4.34, 12.46], [-3.74, 5.07, 12.44], [-6.26, 6.52, 12.48], [1.29, 0.71, 12.46], [-1.22, 2.16, 12.44], [0.04, 2.89, 12.45], [-2.48, 4.34, 12.42], [-1.22, 5.07, 12.43], [-3.74, 6.52, 12.45], [2.55, 2.89, 12.46], [0.03, 4.34, 12.45], [1.29, 5.07, 12.45], [-1.23, 6.52, 12.44], [0.03, 7.25, 12.45], [-2.48, 8.7, 12.45], [5.07, 2.89, 12.44], [2.55, 4.34, 12.48], [3.81, 5.07, 12.45], [1.29, 6.52, 12.46], [2.55, 7.25, 12.45], [0.03, 8.7, 12.46], [6.33, 5.07, 12.44], [3.81, 6.52, 12.44], [-5.01, 4.34, 20.87], [-2.49, 2.89, 1.15], [-5.02, 4.35, 3.2], [-3.76, 3.62, 5.26], [-5.01, 4.33, 9.35], [-6.27, 6.52, 20.87], [-3.75, 5.07, 1.15], [-6.27, 6.53, 3.21], [-5.01, 5.79, 5.26], [-3.75, 5.1, 7.34], [-6.25, 6.51, 9.35], [-1.23, 2.16, 20.87], [1.28, 0.71, 1.14], [-1.24, 2.17, 3.2], [0.02, 1.44, 5.27], [1.29, 0.71, 7.31], [-1.22, 2.15, 9.48], [-2.49, 4.34, 20.88], [0.02, 2.89, 1.15], [-2.49, 4.34, 3.21], [-1.22, 3.63, 5.26], [0.06, 2.89, 7.31], [-2.5, 4.35, 9.47], [-3.75, 6.52, 20.87], [-1.23, 5.07, 1.16], [-3.75, 6.52, 3.21], [-2.49, 5.79, 5.29], [-1.23, 5.13, 7.39], [-3.77, 6.54, 9.34], [0.03, 4.34, 20.87], [2.54, 2.89, 1.15], [0.03, 4.35, 3.2], [1.3, 3.62, 5.26], [2.55, 2.89, 7.3], [0.02, 4.31, 9.34], [-1.23, 6.52, 20.87], [1.29, 5.07, 1.14], [-1.24, 6.52, 3.22], [0.03, 5.8, 5.28], [1.27, 5.07, 7.32], [-2.49, 8.7, 20.88], [0.02, 7.25, 1.15], [-2.49, 8.7, 3.2], [-1.23, 7.97, 5.28], [0.01, 7.25, 7.34], [-2.51, 8.74, 9.33], [2.54, 4.34, 20.87], [5.06, 2.89, 1.15], [2.55, 4.34, 3.21], [3.81, 3.61, 5.26], [5.08, 2.89, 7.36], [2.52, 4.33, 9.35], [1.29, 6.52, 20.87], [3.8, 5.07, 1.15], [1.28, 6.52, 3.22], [2.55, 5.8, 5.27], [3.78, 5.04, 7.31], [1.27, 6.51, 9.34], [0.03, 8.7, 20.87], [2.54, 7.25, 1.15], [0.02, 8.71, 3.21], [1.27, 7.98, 5.26], [2.51, 7.24, 7.33], [0.04, 8.71, 9.33], [3.8, 6.52, 20.88], [6.32, 5.07, 1.15], [3.8, 6.53, 3.21], [5.07, 5.79, 5.26], [6.34, 5.04, 7.33], [3.77, 6.52, 9.49], [-2.49, 2.9, 7.44]], "top_of_the_easiest_route_A": [[-5.01, 4.34, 15.72], [-2.49, 2.89, 15.72], [-6.27, 6.52, 15.72], [-3.75, 5.07, 15.72], [-1.23, 2.16, 15.72], [1.28, 0.71, 15.72], [-2.49, 4.34, 15.72], [0.03, 2.89, 15.72], [-3.75, 6.52, 15.72], [-1.23, 5.07, 15.72], [0.03, 4.34, 15.72], [2.54, 2.89, 15.72], [-1.23, 6.52, 15.72], [1.28, 5.07, 15.72], [-2.49, 8.7, 15.72], [0.03, 7.25, 15.72], [2.54, 4.34, 15.72], [5.06, 2.89, 15.72], [1.28, 6.52, 15.72], [3.8, 5.07, 15.72], [0.03, 8.7, 15.72], [2.54, 7.25, 15.72], [3.8, 6.52, 15.72], [6.32, 5.07, 15.72], [-2.49, 2.89, 18.84], [-3.75, 5.07, 18.84], [1.28, 0.71, 18.84], [0.03, 2.89, 18.84], [-1.23, 5.07, 18.84], [2.54, 2.89, 18.84], [1.28, 5.07, 18.84], [0.03, 7.25, 18.84], [5.06, 2.89, 18.84], [3.8, 5.07, 18.84], [2.54, 7.25, 18.84], [6.32, 5.07, 18.84], [-2.49, 2.89, 12.42], [-5.01, 4.34, 12.46], [-3.75, 5.07, 12.45], [-6.26, 6.52, 12.45], [1.29, 0.71, 12.46], [-1.23, 2.16, 12.43], [0.03, 2.88, 12.43], [-2.49, 4.34, 12.44], [-1.23, 5.07, 12.44], [-3.75, 6.52, 12.46], [2.55, 2.89, 12.45], [0.03, 4.34, 12.42], [1.29, 5.07, 12.43], [-1.23, 6.52, 12.47], [0.03, 7.25, 12.45], [-2.49, 8.7, 12.46], [5.06, 2.89, 12.46], [2.55, 4.34, 12.45], [3.8, 5.06, 12.44], [1.29, 6.52, 12.44], [2.55, 7.25, 12.44], [0.03, 8.7, 12.47], [6.32, 5.06, 12.45], [3.8, 6.52, 12.43], [-5.0, 4.34, 20.87], [-2.48, 2.88, 1.15], [-5.0, 4.33, 3.19], [-3.75, 3.58, 5.27], [-5.07, 4.38, 9.35], [-6.26, 6.52, 20.87], [-3.74, 5.06, 1.15], [-6.24, 6.52, 3.2], [-4.98, 5.77, 5.23], [-3.76, 5.05, 7.32], [-6.28, 6.62, 9.3], [-1.23, 2.16, 20.87], [1.29, 0.71, 1.14], [-1.21, 2.16, 3.2], [0.06, 1.46, 5.27], [1.3, 0.71, 7.31], [-1.29, 2.18, 9.5], [-2.48, 4.34, 20.88], [0.04, 2.89, 1.15], [-2.48, 4.32, 3.22], [-1.19, 3.62, 5.27], [0.12, 2.99, 7.34], [-2.62, 4.37, 9.48], [-3.74, 6.51, 20.87], [-1.22, 5.06, 1.16], [-3.72, 6.5, 3.19], [-2.46, 5.76, 5.28], [-1.18, 5.1, 7.36], [-3.8, 6.58, 9.3], [0.03, 4.34, 20.87], [2.56, 2.88, 1.14], [0.05, 4.34, 3.22], [1.33, 3.63, 5.27], [2.6, 2.84, 7.22], [-0.18, 4.38, 9.47], [-1.23, 6.52, 20.88], [1.3, 5.07, 1.15], [-1.21, 6.51, 3.22], [0.08, 5.78, 5.32], [-1.32, 6.58, 9.38], [-2.48, 8.7, 20.87], [0.04, 7.24, 1.16], [-2.46, 8.68, 3.18], [-1.19, 7.95, 5.28], [0.05, 7.23, 7.36], [-2.52, 8.75, 9.29], [2.55, 4.34, 20.87], [5.08, 2.88, 1.14], [2.57, 4.33, 3.21], [3.85, 3.58, 5.21], [5.1, 2.87, 7.3], [1.84, 4.75, 8.36], [1.3, 6.52, 20.87], [3.82, 5.06, 1.15], [1.3, 6.51, 3.24], [2.57, 5.77, 5.29], [3.88, 5.0, 7.23], [1.13, 6.66, 9.51], [0.04, 8.7, 20.88], [2.55, 7.24, 1.16], [0.05, 8.7, 3.22], [1.3, 7.96, 5.29], [2.48, 7.14, 7.37], [-0.02, 8.79, 9.36], [3.81, 6.52, 20.87], [6.34, 5.07, 1.15], [3.82, 6.5, 3.2], [5.11, 5.78, 5.22], [6.39, 5.06, 7.3], [3.68, 6.47, 9.4], [-2.47, 2.87, 7.43]]}, "run_times": ["r²SCAN+rVV10 stresses of the perfect crystal, for its lattice, in the DFT code (1 atoms): 5 s on 16 vCPUs (AMD EPYC).", "search for forms and paths on the learned potential PET-MAD, 16 runs (107 to 133 atoms): 2 to 3,225 s each on 8 vCPUs (AMD EPYC, Intel Xeon).", "search for forms and paths on the learned potential PET-MAD, 2 runs (131 to 133 atoms): 398 to 1,883 s each on 16 vCPUs (AMD EPYC, Intel Xeon).", "force constants on the learned potential PET-MAD, from which DFT's optimiser starts, 15 runs (131 to 133 atoms): 33 to 142 s each on 8 vCPUs (AMD EPYC, Intel Xeon).", "r²SCAN+rVV10 relaxations of forms, paths and saddles in the DFT code, 16 runs (131 to 133 atoms): 20 to 323 s each on one H100.", "r²SCAN+rVV10 single point, with a search for lower electronic states, in the DFT code, 24 runs (107 to 133 atoms): 28 to 64 s each on one H100.", "rev-vdW-DF2 stresses of the perfect crystal, for its lattice, in the DFT code (1 atoms): 6 s on 16 vCPUs (AMD EPYC).", "rev-vdW-DF2 single point, with a search for lower electronic states, in the DFT code, 12 runs (107 to 133 atoms): 24 to 38 s each on one H100.", "RPBE+D4 stresses of the perfect crystal, for its lattice, in the DFT code (1 atoms): 6 s on 16 vCPUs (AMD EPYC).", "RPBE+D4 single point, with a search for lower electronic states, in the DFT code, 11 runs (107 to 133 atoms): 22 to 26 s each on one H100.", "RPBE+D4 single point, with a search for lower electronic states, in the DFT code (131 atoms): 468 s on 16 vCPUs (Intel Xeon 6975P-C).", "r²SCAN+rVV10 single point, with a search for lower electronic states, in the DFT code, 2 runs (108 to 132 atoms): 32 to 35 s each on one H200.", "rev-vdW-DF2 single point, with a search for lower electronic states, in the DFT code, 2 runs (108 to 132 atoms): 24 s each on one H200.", "RPBE+D4 single point, with a search for lower electronic states, in the DFT code, 2 runs (108 to 132 atoms): 24 to 27 s each on one H200.", "r²SCAN+rVV10 relaxations of forms, paths and saddles in the DFT code, 9 runs (107 to 108 atoms): 624 to 2,385 s each on 8 vCPUs (AMD EPYC 9755)."]}